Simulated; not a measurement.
{"formula": "BaPdTeO6", "space_group": "P312", "property": "relaxed structure and formation energy", "method": {"name": "r²SCAN", "program": "dft", "known_error": "On oxides and halides in our tests, it missed measured formation enthalpies by 0.07 eV per atom and volumes by 1% on average. Its competing phases and elements may have used one too. Put on one zero, their energies agreed within 0.13 meV per atom in nine of ten, but about one magnetic run in fifty ended in another state."}, "notes": ["A learned potential took the relaxation's first steps, and DFT finished it. No distortion of lower symmetry was looked for, except any that an order of spins or orbitals brings, so the crystal may be unstable against one.", "The values with spin–orbit coupling rest on a further run, with no atom moved. All the others leave it out.", "The hull is built from a list of measured and predicted phases of these elements, in the same method. Most of those were relaxed by a learned potential and then loosely by DFT, which in a few left the potential's cell as it was.", "In our tests the cohesive energies of 22 transition metals missed by 0.4 eV per atom on average, and a compound carries its elements' errors in proportion.", "The formation energy is relative to bcc Ba, fcc Pd (ferromagnetic in r²SCAN, unlike the real metal; the moments lower that metal by about 10 meV per Pd atom), trigonal Te and O₂ molecules.", "Our list of phases has no other structure of this formula, so none was compared.", "In our tests on compounds of Rh, Ir, Pd, Pt or Au with oxygen or a halogen, the gap in r²SCAN was typically 30 to 50% narrower than HSE06's, which may itself be too wide."], "values": {"formation_energy_eV_per_atom": -1.511, "energy_above_hull_meV_per_atom": 0, "cohesive_energy_eV_per_atom": 4.34, "band_gap_eV": 2.01, "gap_is_direct": true, "least_direct_gap_eV": 2.01, "density_g_per_cm3": 5.63, "volume_Å3_per_atom": 15.32, "magnetic_order": "none", "formation_energy_with_spin_orbit_eV_per_atom": -1.506, "band_gap_with_spin_orbit_eV": 1.96, "least_direct_gap_with_spin_orbit_eV": 1.96, "dimensions_of_bonding": 3, "is_polar": false, "nearest_neighbours_Å": {"Te–O": 1.94, "Pd–O": 2.01, "Ba–O": 2.68}, "neighbours": {"Ba": "6 O at 2.68 Å [BaO₆ octahedron, angles 79 to 103°]", "Pd": "6 O at 2.01 Å [PdO₆ octahedron, angles 79 to 96°]", "Te": "6 O at 1.94 Å [TeO₆ octahedron, angles 82 to 96°]", "O": "1 Te at 1.94 Å, 1 Pd at 2.01 Å (Te–O–Pd 100°) and 1 Ba at 2.68 Å"}, "lowest_mixture_of_other_formulas": [{"formula": "BaTeO4", "space_group": "Pbcn", "share_of_atoms": 0.667, "formation_energy_eV_per_atom": -1.948, "structure_is_from": "the Materials Project"}, {"formula": "PdO2", "space_group": "Pnnm", "share_of_atoms": 0.333, "formation_energy_eV_per_atom": -0.449, "structure_is_by_analogy": true}], "energy_above_that_mixture_meV_per_atom": -63}, "structure": {"cell": {"a": 5.22, "c": 5.841}, "sites": [["Ba", "1a", 0, 0, 0], ["Pd", "1d", "1/3", "2/3", 0.5], ["Te", "1f", "2/3", "1/3", 0.5], ["O", "6l", 0.3798, 0.0095, 0.6873]], "relaxed_in": "r²SCAN", "before_relaxation": {"source": "a calculated one from the Alexandria database", "space_group": "P312", "cell": {"a": 5.307, "c": 5.875}, "sites": [["Ba", "1a", 0, 0, 0], ["Pd", "1d", "1/3", "2/3", 0.5], ["Te", "1f", "2/3", "1/3", 0.5], ["O", "6l", 0.3823, 0.0103, 0.6897]]}}, "notes_on_the_results": {"notes": ["Through its 6 O, Ba shares corners with 6 Pd and 6 Te. Through its 6 O, Pd shares edges with 3 Te, and corners with 6 Ba. Through its 6 O, Te shares edges with 3 Pd, and corners with 6 Ba.", "The relaxed crystal is itself among the listed phases, one from Alexandria.", "No moments survive from a start with parallel spins.", "The band gap is direct, at a point near k = (0.66, −0.33, 0.01). Here k is in the reciprocal axes of the conventional cell."]}, "run_times": {"relaxation_and_ground_state": ["The learned potential PET-MAD, first guess at the structure, which DFT may not use (9 atoms): 11 s on 4 vCPUs (AMD EPYC).", "r²SCAN single point, 3 runs (9 atoms): from 7 s (4×4×4 k-mesh) to 15 s (7×7×7 k-mesh) on 4 vCPUs, summing to 31 s.", "r²SCAN relaxation (9 atoms, 81 k-points, 6 steps): 35 s on 4 vCPUs (Intel Xeon).", "r²SCAN single point with band energies, 3 runs (9 atoms, 81 k-points): from 10 s (bands at 14 k-points) to 16 s (bands at 63 k-points) on 4 vCPUs (AMD EPYC), summing to 40 s.", "r²SCAN+SOC single point with band energies (9 atoms, 4×4×4 k-mesh, bands at 11 k-points): 20 s on 4 vCPUs (AMD EPYC).", "Together these used 9.1 vCPU-minutes."]}}